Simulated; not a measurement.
{"formula": "Ag3Au4", "space_group": "I4/mmm", "property": "relaxed structure and formation energy", "method": {"name": "r²SCAN", "program": "dft", "known_error": "On alloys and other crystals with few anions or none in our tests, it missed measured formation enthalpies by 0.05 eV per atom and volumes by 1.5% on average. Its competing phases and elements may have used any of our builds. Put on one zero, their energies agreed within 0.13 meV per atom in nine of ten, but about one magnetic run in fifty ended in another state."}, "notes": ["A learned potential took the relaxation's first steps, and DFT finished it. No distortion of lower symmetry was looked for, except any that an order of spins or orbitals brings, so the crystal may be unstable against one.", "The values with spin–orbit coupling rest on a further run, with no atom moved. All the others leave it out.", "The hull is built from a list of measured and predicted phases of these elements, in the same method. Most of those were relaxed by a learned potential and then loosely by DFT, which in a few left the potential's cell as it was.", "In our tests the cohesive energies of 22 transition metals missed by 0.4 eV per atom on average, and a compound carries its elements' errors in proportion.", "The states at the Fermi level are averaged over about 0.1 eV.", "A label such as Ag1 counts that element's sites, in the structure's order.", "The formation energy is relative to fcc Ag and fcc Au."], "structure": {"cell": {"a": 3.468, "c": 20.497}, "sites": [["Ag", "2a", 0, 0, 0], ["Ag", "4e", 0, 0, 0.2859], ["Au", "4e", 0, 0, 0.1433], ["Au", "4e", 0, 0, 0.4287]], "relaxed_in": "r²SCAN", "before_relaxation": {"source": "a calculated one from the Alexandria database", "space_group": "I4/mmm", "cell": {"a": 3.5, "c": 20.744}, "sites": [["Ag", "2a", 0, 0, 0], ["Ag", "4e", 0, 0, 0.2859], ["Au", "4e", 0, 0, 0.1432], ["Au", "4e", 0, 0, 0.4287]]}}, "values": {"formation_energy_eV_per_atom": -0.031, "energy_above_hull_meV_per_atom": 43, "cohesive_energy_eV_per_atom": 3.22, "band_gap_eV": 0.0, "states_at_fermi_level_per_eV_per_atom": 0.25, "unenhanced_sommerfeld_coefficient_mJ_per_K2_per_mol_of_atoms": 0.6, "density_g_per_cm3": 14.97, "volume_Å3_per_atom": 17.61, "magnetic_order": "none", "formation_energy_with_spin_orbit_eV_per_atom": -0.023, "band_gap_with_spin_orbit_eV": 0.0, "states_at_fermi_level_with_spin_orbit_per_eV_per_atom": 0.27, "dimensions_of_bonding": 3, "is_polar": false, "nearest_neighbours_Å": {"Ag–Au": 2.85}, "neighbours": {"Ag1": "10 Au (8 at 2.85 and 2 at 2.94 Å)", "Ag2": "6 Au (4 at 2.85, 1 at 2.92 and 1 at 2.93 Å) and 4 Ag at 2.86 Å", "Au1": "6 Ag (4 at 2.85, 1 at 2.92 and 1 at 2.94 Å) and 4 Au at 2.86 Å", "Au2": "5 Ag (4 at 2.85 and 1 at 2.93 Å) and 5 Au (4 at 2.86 and 1 at 2.92 Å)"}, "lowest_mixture_of_other_formulas": [{"formula": "Ag2Au3", "space_group": "P4/m", "share_of_atoms": 0.714, "formation_energy_eV_per_atom": -0.071, "structure_is_from": "OQMD"}, {"formula": "AgAu", "space_group": "P4/mmm", "share_of_atoms": 0.286, "formation_energy_eV_per_atom": -0.079, "structure_is_by_analogy": true}], "energy_above_that_mixture_meV_per_atom": 43}, "notes_on_the_results": {"notes": ["Another structure of this formula, one from Alexandria in space group Immm, lies 41 meV per atom below the crystal. That structure has a formation energy of −0.072 eV per atom and 17.4 Å³ per atom, and is listed with 7 atoms in its primitive cell. On its own mesh of k-points, that structure's gap is zero in r²SCAN.", "No lower state came from starting with parallel spins."]}, "run_times": {"relaxation_and_ground_state": ["The learned potential PET-MAD, first guess at the structure, which DFT may not use (7 atoms): 9 s on 4 vCPUs (AMD EPYC).", "r²SCAN single point, 5 runs (7 atoms): from 5 s (256 k-points, light settings) to 11 s (800 k-points) on 4 vCPUs (AMD EPYC), summing to 39 s.", "r²SCAN relaxation (7 atoms, 288 k-points, 5 steps): 12 s on 4 vCPUs (AMD EPYC).", "r²SCAN relaxation (7 atoms, 800 k-points, 5 steps): 7 s on 16 vCPUs (AMD EPYC).", "r²SCAN single point with band energies (7 atoms, 400 k-points, bands at 198 k-points): 18 s on 4 vCPUs (AMD EPYC).", "r²SCAN single point with density of states (7 atoms, 144 k-points, 1,152-point k-mesh for the density of states): 13 s on 4 vCPUs (AMD EPYC).", "r²SCAN+SOC single point with density of states (7 atoms, 144 k-points, 1,152-point k-mesh for the density of states): 12 s on 16 vCPUs (AMD EPYC).", "Together these used 11 vCPU-minutes."]}}